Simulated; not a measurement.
{"formula": "Co2GeO4", "space_group": "R-3m", "property": "Bader charges", "method": {"name": "r²SCAN+U (U = 2.3 eV on Co), with Bader's analysis of the density", "program": "our DFT code", "known_error": "In our tests on over 100 crystals, our DFT code's and VASP's mean charges of an element differed by 0.01 e in the median, and by about 0.3 e at most, in perchlorates, where our DFT code's match a calculation with all the electrons."}, "notes": ["A Bader charge is not an oxidation state: in a salt it's usually smaller, and in an alloy it also counts how the atoms share the space.", "Our own script averages the atoms' charges, and gives any maximum of the density on a bond between two like atoms of a non-metal or metalloid to those atoms.", "The remaining notes are on the crystal's structure and ground state.", "In our tests on oxides, the gap in r²SCAN with a U missed measured ones by 0.5 eV on average, and was about as often too wide as too narrow.", "r²SCAN+U can choose the wrong magnetic order, or give one to a crystal that really has none.", "With a U, an order of the d orbitals can distort a crystal far more than it really does."], "structure": {"cell": {"a": 5.897, "c": 14.423}, "sites": [["Co", "3a", 0, 0, 0], ["Co", "9d", 0.5, 0, 0.5], ["Ge", "6c", 0, 0, 0.3756], ["O", "6c", 0, 0, 0.2525], ["O", "18h", 0.1645, 0.8355, 0.5833]], "relaxed_in": "r²SCAN+U (U = 2.3 eV on Co)", "starting_structure": "a calculated one from the Materials Project"}, "values": {"mean_charges_e": {"Co": 1.42, "Ge": 2.43, "O": -1.32}, "mean_basin_volumes_Å3": {"Co": 8.6, "Ge": 7.9, "O": 11.8}}, "ground_state": {"method": "r²SCAN+U", "program": "our DFT code", "energy_above_hull_meV_per_atom": 0, "magnetic_order": "antiferromagnetic"}, "notes_on_the_results": {"notes": ["The remaining notes are on the crystal's structure and ground state.", "The crystal's structure is within 0.1 Å of space group Fd-3m.", "The crystal's relaxation began in space group Fd-3m with 14 atoms in the primitive cell, and didn't keep that symmetry."]}, "run_times": {"this_property": ["Our DFT code, r²SCAN+U single point with Bader charges (28 atoms, 192 k-points, spin-polarised): 2.7 min on 16 vCPUs (AMD EPYC)."]}}